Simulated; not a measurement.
{"formula": "MgZrRhIr", "space_group": "F-43m", "property": "relaxed structure and formation energy", "method": {"name": "r²SCAN", "program": "our DFT code", "known_error": "On alloys and other crystals with few anions or none in our tests, it missed measured formation enthalpies by 0.05 eV per atom and volumes by 1.5% on average."}, "notes": ["A learned potential took the relaxation's first steps, and DFT finished it. No distortion of lower symmetry was looked for, except any that an order of spins or orbitals brings, so the crystal may be unstable against one.", "The values with spin–orbit coupling rest on a further run, with no atom moved. All the others leave it out. In our tests on six compounds, our DFT code and VASP differed by 0.01 eV per atom on average in the coupling's effect on the formation energy.", "The hull is built from a list of measured and predicted phases of these elements, in the same method. Most of those were relaxed by a learned potential and then loosely by DFT, which in a few left the potential's cell as it was.", "In our tests the cohesive energies of 22 transition metals missed by 0.4 eV per atom on average, and a compound carries its elements' errors in proportion.", "The states at the Fermi level are averaged over about 0.1 eV.", "The formation energy is relative to hcp Mg, ω-Zr (lower in r²SCAN than its usual form), fcc Rh and fcc Ir.", "Our list of phases has no other structure of this formula, so none was compared."], "values": {"formation_energy_eV_per_atom": -0.854, "energy_above_hull_meV_per_atom": 0, "cohesive_energy_eV_per_atom": 5.85, "band_gap_eV": 0.0, "states_at_fermi_level_per_eV_per_atom": 0.17, "unenhanced_sommerfeld_coefficient_mJ_per_K2_per_mol_of_atoms": 0.39, "density_g_per_cm3": 10.52, "volume_Å3_per_atom": 16.21, "magnetic_order": "none", "formation_energy_with_spin_orbit_eV_per_atom": -0.843, "band_gap_with_spin_orbit_eV": 0.0, "states_at_fermi_level_with_spin_orbit_per_eV_per_atom": 0.15, "dimensions_of_bonding": 3, "is_polar": false, "nearest_neighbours_Å": {"Mg–Ir": 2.76, "Mg–Rh": 2.76, "Zr–Rh": 2.76}, "neighbours": {"Mg": "4 Rh at 2.76 Å, 4 Ir at 2.76 Å and 6 Zr at 3.19 Å", "Zr": "4 Rh at 2.76 Å, 4 Ir at 2.76 Å and 6 Mg at 3.19 Å", "Rh": "4 Mg at 2.76 Å, 4 Zr at 2.76 Å and 6 Ir at 3.19 Å", "Ir": "4 Mg at 2.76 Å, 4 Zr at 2.76 Å and 6 Rh at 3.19 Å"}, "lowest_mixture_of_other_formulas": [{"formula": "MgZrIr2", "space_group": "Fm-3m", "share_of_atoms": 0.5, "formation_energy_eV_per_atom": -0.839, "structure_is_from": "the Materials Project"}, {"formula": "MgZrRh2", "space_group": "Fm-3m", "share_of_atoms": 0.5, "formation_energy_eV_per_atom": -0.85, "structure_is_from": "the Materials Project"}], "energy_above_that_mixture_meV_per_atom": -9}, "structure": {"cell": {"a": 6.377}, "sites": [["Mg", "4a", 0, 0, 0], ["Zr", "4b", 0.5, 0.5, 0.5], ["Rh", "4c", 0.25, 0.25, 0.25], ["Ir", "4d", 0.75, 0.75, 0.75]], "relaxed_in": "r²SCAN", "before_relaxation": {"source": "a calculated one from the Open Quantum Materials Database", "space_group": "F-43m", "cell": {"a": 6.418}, "sites": [["Mg", "4a", 0, 0, 0], ["Zr", "4b", 0.5, 0.5, 0.5], ["Rh", "4c", 0.25, 0.25, 0.25], ["Ir", "4d", 0.75, 0.75, 0.75]]}}, "notes_on_the_results": {"notes": ["The relaxed crystal is itself among the listed phases, one from Alexandria.", "No lower state came from starting with parallel spins.", "It has no gap, as the valence and conduction bands overlap, by at least 0.60 eV.", "With spin–orbit coupling it has no gap, as the valence and conduction bands overlap by at least 0.35 eV. Without it there is none, as they overlap by at least 0.60 eV. The two overlaps come from different k-points, so a change in them needn't all be the coupling's."]}, "run_times": {"relaxation_and_ground_state": ["The learned potential PET-MAD, first guess at the structure, which DFT may not use (4 atoms): 14 s on 4 vCPUs (AMD EPYC).", "Our DFT code, r²SCAN single point, 4 runs (4 atoms): from 2 s (8×8×8 k-mesh, light settings) to 21 s (8×8×8 k-mesh, spin-polarised, light settings) on 4 vCPUs (AMD EPYC), summing to 34 s.", "Our DFT code, r²SCAN relaxation, 2 runs (4 atoms, 4 steps): 10 s (8×8×8 k-mesh) and 26 s (15×15×15 k-mesh) on 4 vCPUs (AMD EPYC).", "Our DFT code, r²SCAN single point with band energies, 4 runs (4 atoms, 9×9×9 k-mesh): from 3 s (bands at 12 k-points) to 14 s (bands at 378 k-points) on 4 vCPUs (AMD EPYC), summing to 31 s.", "Our DFT code, r²SCAN single point with density of states (4 atoms, 13×13×13 k-mesh): 8 s on 4 vCPUs (AMD EPYC).", "Our DFT code, r²SCAN+SOC single point with density of states (4 atoms, 13×13×13 k-mesh): 17 s on 16 vCPUs (Intel Xeon).", "Our DFT code, r²SCAN+SOC single point with band energies (4 atoms, 13×13×13 k-mesh, bands at 8 k-points): 36 s on 4 vCPUs (AMD EPYC).", "Together these used 15 vCPU-minutes."]}}